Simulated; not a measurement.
{"property": "binding of a point defect to a dislocation", "host": "AlAs", "host_structure": "zinc-blende", "dislocation": "30° Shockley partial", "burgers_vector": "1/6⟨112⟩, 2.32 Å long", "line": "⟨110⟩", "glide_plane": "{111}", "core": "Al core", "form": "glide set, with its core atoms paired along the line", "defect": "As vacancy", "series": ["Substitutes for As, and its vacancy, at the 30° Shockley partial (Al core) in AlAs, by defect", "As vacancy at the dislocations of AlAs, by dislocation"], "definition": "The defect's energy in the perfect crystal less that at its best place found at the core, each over the same cell without it, so that a positive value means attraction. The defect is defined by the atoms added and removed, and may take any shape. The main value has the Fermi level at the middle of each method's own gap, and on each side the charge that HSE06 makes stable there, among those found. The cores' own bands keep their filling.", "cell": "A periodic cell of 576 atoms, 16.1 Å long along the line, has two straight dislocations of opposite sign, joined by a ribbon of intrinsic stacking fault. Each lies 19 Å from the nearest other, and the cell was strained to cancel its mean stress, except along the line. The two cores are chemically unlike, and can carry opposite charges, which shifts each one's electrostatic potential. One dislocation takes the defect.", "method": "Plane-wave PAW DFT in our DFT code, at 0 K, with no vibrations or spin–orbit coupling. Every run has a cutoff of 330 eV (the middle of its fade, and below the program's default for many elements), with our DFT code's larger frozen core for As, and Gaussian smearing of 0.01 eV. r²SCAN relaxed the structures, at its own lattice. The values in HSE06 and a dielectric-dependent r²SCAN hybrid (12.1% exact exchange, which is 1/ε∞ in r²SCAN) are single points on those. Each supercell's energy follows our DFT code's search for lower electronic states, magnetic ones included. The reference is a perfect supercell of 576 atoms with the same length along the line. Forces are under 0.02 eV/Å, at the k-point (¼, ¼, ¼). Charged cells have Kumagai and Oba's correction, with r²SCAN's static permittivity (a mean of 10.3), and the two cells are aligned by the potential at the atoms farthest from the cores. A charge counts only where our own test finds its carriers bound to the defect, and not spread through the cell or along a core. A carrier that only a hybrid's own relaxation would trap is missed.", "search": "At the core the learned potential PET-MAD made 68 relaxations, from unlike sites and from random leaps. At each charge of the main search another learned potential relaxed 48 starts. In 176 more in all, a neighbour had filled the vacancy. DFT relaxed 28 structures: the lowest of those and some sites picked for their strain or bonding, and at other charges its own lowest and some with a bond opened. The perfect crystal was searched likewise, with 27 in DFT.", "known_errors": "This kind of calculation missed its small check against measurements. In Si, r²SCAN binds neutral O 44% and neutral B 90% more strongly than measured, and neutral Au 53% more weakly, though measurements average over sites. A weaker check of sites, mostly against images of nitride alloys, passed with 9 of 10: in eight cases in GaN, AlN and diamond (four from one experiment) r²SCAN puts the solute on the observed side of the core, as its size alone would, and in GaN it picks the dislocation that gathers more Al, but not the one that gathers more Mg. Binding energies in other hosts, and the charge levels, are unchecked. In 15 repeats, a cell with 1.8 times the atoms changed r²SCAN's binding by 0.025 eV (3%) on average, and by up to 0.08 eV (20%) for a charged dopant in GaAs. In 5, a longer line changed it by 0.016 eV (1%) on average. In 29 random cases, two searches from different seeds, one twice as wide and neither with exchanges of atoms, gave main values within 0.05 eV in 25. For a vacancy and an interstitial in SiC they differed by 0.6 and 0.7 eV (19 and 66%). In 6 cases the energy at some charge differed by over 0.1 eV, so the other charges and the levels are less sure. On 67 bindings in 14 semiconductors, r²SCAN in VASP differed by 0.024 eV (2%) on average, and at most by 0.18 eV (43%), for Cu in InP. That leaves out five in which VASP ended in another spin state, and those in which it gave no value. In 58 tests of r²SCAN, PBEsol and RPBE on small cells, these settings gave forces within 0.5% of those at 600 eV with the default cores.", "doubts": ["A charged defect's binding here includes the electrostatic potential of a charged line, which depends on the distance to the other core, and in a real crystal on its screening."], "charge": {"at_the_core": 1, "in_the_perfect_crystal": 1}, "binding_energy_eV": {"r²SCAN": 1.15, "HSE06": 1.16, "dielectric-dependent r²SCAN hybrid": 1.16}, "agreement": "All find attraction. They span 0.01 eV, or 1% of their mean size.", "by_charge": {"+3": {"r²SCAN at the core": "3 Al at 1.74–2.62 Å from the defect's middle, 0.0 μB, but not stable while the clean core is neutral, so the core itself may hold these carriers", "r²SCAN in the perfect crystal": "4 Al at 3.05–3.06 Å from the defect's middle, 0.0 μB"}, "+2": {"r²SCAN at the core": "3 Al at 1.76–2.54 Å from the defect's middle, 1.0 μB, but not stable while the clean core is neutral, so the core itself may hold these carriers", "r²SCAN in the perfect crystal": "4 Al at 2.73–2.76 Å from the defect's middle, 1.0 μB"}, "+1": {"r²SCAN at the core": "3 Al at 1.76–2.48 Å from the defect's middle, 0.0 μB", "r²SCAN in the perfect crystal": "4 Al at 2.38–2.41 Å from the defect's middle, 0.0 μB", "binding_eV": {"r²SCAN": 1.15, "HSE06": 1.16}}, "0": {"r²SCAN at the core": "4 Al at 1.77–2.40 Å from the defect's middle, 1.0 μB", "r²SCAN in the perfect crystal": "4 Al at 2.18–2.22 Å from the defect's middle, 1.0 μB", "binding_eV": {"r²SCAN": 1.25, "HSE06": 1.24}}, "−1": {"r²SCAN at the core": "4 Al at 1.86–2.26 Å from the defect's middle, 0.0 μB", "r²SCAN in the perfect crystal": "4 Al at 2.09 Å from the defect's middle, 0.0 μB", "binding_eV": {"r²SCAN": 1.24, "HSE06": 1.2}}, "−2": {"r²SCAN at the core": "not calculated", "r²SCAN in the perfect crystal": "a central Al with 3 Al + 3 As at 2.66–2.94 Å, 1.0 μB, and metastable, as freeing carriers to a band gains 0.21 eV"}, "−3": {"r²SCAN at the core": "changes the other dislocation's bonds, probably by passing carriers to it", "r²SCAN in the perfect crystal": "1 Al + 3 As at 1.52–2.27 Å from the defect's middle, 0.0 μB, and metastable, as freeing carriers to a band gains 0.30 eV"}}, "charge_levels": {"about": "Transitions between the charges that count, in eV above the perfect crystal's valence edge, so with no shallow, hydrogen-like ones. HSE06 has only the charges that r²SCAN makes stable, or nearly so, in or near its gap, at the core or in the crystal. The core's are given only within the window in which the clean core stays neutral, as judged by the clean array's bands and by opening a bond to trap two carriers.", "r²SCAN": {"crystal's_gap": 1.81, "in_the_perfect_crystal": {"+3/+1": 0.08, "+1/−1": 1.09}, "window": [0.69, 1.4], "at_the_core": {"+1/0": 1.01, "0/−1": 1.08}, "binding_eV_with_the_Fermi_level_at_the_window's_ends": [1.15, 1.24]}, "HSE06": {"crystal's_gap": 2.09, "in_the_perfect_crystal": {"+3/+1": 0.34, "+1/−1": 1.26}, "window": [0.86, 1.83], "at_the_core": {"+1/−1": 1.24}, "binding_eV_with_the_Fermi_level_at_the_window's_ends": [1.16, 1.2]}}, "by_place": {"about": "r²SCAN's binding at each unlike place that it relaxed, with the charge +1 there and in the perfect crystal.", "columns": ["x from the core's middle (Å)", "y", "the clean site's volume (% over the crystal's)", "nearest atoms", "binding (eV)"], "rows": [[-2.1, -0.5, -0.8, "3 Al at 1.76–2.48 Å from the defect's middle", 1.15], [2.3, -0.5, 0.3, "3 Al at 1.76–2.49 Å from the defect's middle", 1.14], [0.1, 2.9, -0.2, "3 Al at 2.07–2.23 Å from the defect's middle", 1.12], [2.3, -0.5, 0.3, "3 Al at 2.09–2.32 Å from the defect's middle", 0.99], [-0.4, -3.7, 4.3, "2 Al at 2.00–2.20 Å from the defect's middle", 0.46], [8.8, -10.4, 0.0, "4 Al at 2.31–2.57 Å from the defect's middle", 0.0, "between the dislocations"]]}, "structures_in_r²SCAN": {"about": "Of the main states. Atoms are given in Å from the middle of the defect, with z along the line, and at the core y normal to {111}. The crystal's nearest neighbours are 2.46 Å apart.", "clean_core": {"period_ang": 8.03, "in_8.03_ang_of_line": {"rings_of_3_4_5_or_7_atoms": {"5": 3}, "atoms_without_their_four_usual_neighbours": {"Al bonded to 1 Al and 3 As": 2}}, "shortest_and_longest_bonds_ang": {"Al–As": [2.41, 2.56], "Al–Al": [2.59, 2.59]}, "least_and_greatest_bond_angle_deg": [87, 128]}, "at_the_core": {"ang_from_the_core's_middle": 2.1, "side": "level with its middle", "clean_site's_Voronoi_volume_percent_over_the_crystal's": -0.8, "clean_site's_neighbours": {"Al": 4}, "electron's_potential_energy_at_the_clean_site_over_the_far_atoms'_eV": 0.32, "nearest_atoms": "3 Al at 1.76–2.48 Å from the defect's middle", "ang_off_its_site": 0.01, "host_atoms_that_moved_over_0.3_bonds": 1, "moment_added_to_the_cell_muB": 0.0, "charge_correction_eV": 0.08, "atoms": ["Al 1.45 1.00 0.07", "Al -0.70 0.96 -1.79", "Al -0.90 0.88 2.13", "Al 0.41 -2.85 0.52", "As -3.10 0.07 -1.82", "Al 1.97 1.05 2.86", "As -1.97 -3.24 0.38", "As -3.23 0.02 2.10", "As 1.60 -3.15 -1.54", "As 3.83 0.09 -0.72", "As 0.23 0.09 -3.92", "As -1.20 3.31 1.87", "As 2.09 3.39 -0.28", "As -1.22 3.35 -2.14", "As 0.17 0.01 4.18", "Al -3.13 -2.38 -1.70", "Al 0.34 -2.34 -3.64"]}, "in_the_perfect_crystal": {"nearest_atoms": "4 Al at 2.38–2.41 Å from the defect's middle", "ang_off_its_site": 0.0, "host_atoms_that_moved_over_0.3_bonds": 0, "moment_added_to_the_cell_muB": 0.0, "charge_correction_eV": 0.08, "atoms": ["Al 0.00 -2.37 0.00", "Al 2.25 0.79 0.00", "Al -1.13 0.80 -1.97", "Al -1.13 0.80 1.97", "As 2.28 3.25 0.00", "As -2.30 -3.23 0.00", "As 1.15 -3.23 1.99", "As 3.43 -0.01 1.99", "As 1.15 -3.23 -1.99", "As 3.43 -0.01 -2.00", "As -1.14 3.25 -1.98", "As -3.44 -0.01 -1.98", "As -1.14 3.25 1.98", "As -3.45 -0.01 1.98", "As 0.01 -0.01 -3.99", "As 0.01 -0.01 3.99"]}}, "run_times": ["r²SCAN relaxation of the host alone in the dipole's cell, with a search for lower electronic states, in our DFT code (576 atoms): 28 s on one H100.", "a search of a defect's sites and shapes, with the learned potential PET-MAD, 2 runs (576 atoms): 192 to 273 s each on 16 vCPUs (Intel Xeon).", "r²SCAN relaxation of the defect in the dipole's cell, with a search for lower electronic states, in our DFT code, 28 runs (575 atoms): 31 to 62 s each on one H100.", "relaxations with a learned potential, and not DFT, 23 runs (575 atoms): 6 to 13 s each on one shared H100.", "HSE06 single point of the defect in the dipole's cell, with a search for lower electronic states, in our DFT code, 5 runs (575 atoms): 47 to 57 s each on one H100.", "HSE06 single point of the host alone in the dipole's cell, with a search for lower electronic states, in our DFT code (576 atoms): 48 s on one H100.", "r²SCAN relaxation of carriers that the clean core traps, in the dipole's cell, with a search for lower electronic states, in our DFT code, 2 runs (576 atoms): 27 to 141 s each on one H100.", "HSE06 single point of carriers that the clean core traps, in the dipole's cell, with a search for lower electronic states, in our DFT code (576 atoms): 49 s on one H100.", "dielectric-dependent r²SCAN hybrid single point of the defect in the dipole's cell, with a search for lower electronic states, in our DFT code (575 atoms): 78 s on one H100.", "dielectric-dependent r²SCAN hybrid single point of the host alone in the dipole's cell, with a search for lower electronic states, in our DFT code (576 atoms): 67 s on one H100.", "r²SCAN relaxation of the host alone in the perfect supercell, with a search for lower electronic states, in our DFT code (576 atoms): 24 s on one H100.", "r²SCAN relaxation of the defect in the perfect supercell, with a search for lower electronic states, in our DFT code, 27 runs (575 atoms): 25 to 90 s each on one H100.", "HSE06 single point of the defect in the perfect supercell, with a search for lower electronic states, in our DFT code, 7 runs (575 atoms): 46 to 59 s each on one H100.", "HSE06 single point of the host alone in the perfect supercell, with a search for lower electronic states, in our DFT code (576 atoms): 50 s on one H100.", "dielectric-dependent r²SCAN hybrid single point of the defect in the perfect supercell, with a search for lower electronic states, in our DFT code (575 atoms): 68 s on one H100.", "dielectric-dependent r²SCAN hybrid single point of the host alone in the perfect supercell, with a search for lower electronic states, in our DFT code (576 atoms): 72 s on one H100."]}